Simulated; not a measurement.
{"formula": "Mg3ZrIr4", "space_group": "Im-3m", "property": "relaxed structure and formation energy", "method": {"name": "r²SCAN", "program": "our DFT code", "known_error": "On alloys and other crystals with few anions or none in our tests, it missed measured formation enthalpies by 0.05 eV per atom and volumes by 1.5% on average. Its competing phases and elements may have used any of our builds. Put on one zero, their energies agreed within 0.13 meV per atom in nine of ten, but about one magnetic run in fifty ended in another state."}, "notes": ["A learned potential took the relaxation's first steps, and DFT finished it. No distortion of lower symmetry was looked for, except any that an order of spins or orbitals brings, so the crystal may be unstable against one.", "The values with spin–orbit coupling rest on a further run, with no atom moved. All the others leave it out. In our tests on six compounds, our DFT code and VASP differed by 0.01 eV per atom on average in the coupling's effect on the formation energy.", "The hull is built from a list of measured and predicted phases of these elements, in the same method. Most of those were relaxed by a learned potential and then loosely by DFT, which in a few left the potential's cell as it was.", "In our tests the cohesive energies of 22 transition metals missed by 0.4 eV per atom on average, and a compound carries its elements' errors in proportion.", "The states at the Fermi level are averaged over about 0.1 eV.", "The formation energy is relative to hcp Mg, ω-Zr (lower in r²SCAN than its usual form) and fcc Ir."], "caution": "Some of these results are doubtful; see the notes after them.", "values": {"formation_energy_eV_per_atom": -0.597, "energy_above_hull_meV_per_atom": 24, "cohesive_energy_eV_per_atom": 5.51, "band_gap_eV": 0.0, "states_at_fermi_level_per_eV_per_atom": 0.28, "unenhanced_sommerfeld_coefficient_mJ_per_K2_per_mol_of_atoms": 0.65, "density_g_per_cm3": 12.5, "volume_Å3_per_atom": 15.49, "magnetic_order": "none", "formation_energy_with_spin_orbit_eV_per_atom": -0.577, "band_gap_with_spin_orbit_eV": 0.0, "states_at_fermi_level_with_spin_orbit_per_eV_per_atom": 0.29, "dimensions_of_bonding": 3, "is_polar": false, "nearest_neighbours_Å": {"Mg–Ir": 2.72, "Zr–Ir": 2.72}, "neighbours": {"Mg": "8 Ir at 2.72 Å, 4 Mg at 3.14 Å and 2 Zr at 3.14 Å", "Zr": "8 Ir at 2.72 Å and 6 Mg at 3.14 Å", "Ir": "2 Zr at 2.72 Å, 6 Mg at 2.72 Å and 6 Ir at 3.14 Å"}, "lowest_mixture_of_other_formulas": [{"formula": "Mg2ZrIr3", "space_group": "Cmmm", "share_of_atoms": 0.75, "formation_energy_eV_per_atom": -0.694, "structure_is_from": "Alexandria"}, {"formula": "MgIr", "space_group": "Cmce", "share_of_atoms": 0.25, "formation_energy_eV_per_atom": -0.401, "structure_is_from": "the Materials Project"}], "energy_above_that_mixture_meV_per_atom": 24}, "structure": {"cell": {"a": 6.282}, "sites": [["Mg", "6b", 0, 0.5, 0.5], ["Zr", "2a", 0, 0, 0], ["Ir", "8c", 0.25, 0.25, 0.25]], "relaxed_in": "r²SCAN", "before_relaxation": {"source": "a calculated one from the Alexandria database", "space_group": "Im-3m", "cell": {"a": 6.337}, "sites": [["Mg", "6b", 0, 0.5, 0.5], ["Zr", "2a", 0, 0, 0], ["Ir", "8c", 0.25, 0.25, 0.25]]}}, "notes_on_the_results": {"notes": ["Another structure of this formula, one built by analogy with a form of Mg₃ZrCd₄, in space group P4/mmm, lies 17 meV per atom below the crystal. That structure has a formation energy of −0.614 eV per atom and 15.5 Å³ per atom, and is listed with 8 atoms in its primitive cell. On its own mesh of k-points, that structure's gap is zero in r²SCAN.", "No lower state came from starting with parallel spins."]}, "run_times": {"relaxation_and_ground_state": ["The learned potential PET-MAD, first guess at the structure, which DFT may not use (8 atoms): 14 s on 4 vCPUs (AMD EPYC).", "Our DFT code, r²SCAN single point, 5 runs (8 atoms): from 6 s (7×7×7 k-mesh, light settings) to 11 s (7×7×7 k-mesh, spin-polarised, light settings) on 4 vCPUs (Intel Xeon), summing to 46 s.", "Our DFT code, r²SCAN relaxation (8 atoms, 7×7×7 k-mesh, 4 steps): 9 s on 4 vCPUs (Intel Xeon).", "Our DFT code, r²SCAN single point with band energies (8 atoms, 7×7×7 k-mesh, bands at 72 k-points): 10 s on 4 vCPUs (Intel Xeon).", "Our DFT code, r²SCAN single point with density of states (8 atoms, 6×6×6 k-mesh, 12×12×12 k-mesh for the density of states): 17 s on 4 vCPUs (Intel Xeon).", "Our DFT code, r²SCAN+SOC single point with density of states (8 atoms, 6×6×6 k-mesh, 12×12×12 k-mesh for the density of states): 17 s on 16 vCPUs (Intel Xeon).", "Together these used 11 vCPU-minutes."]}}